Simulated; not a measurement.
{"formula": "K2PbS2", "space_group": "P2_1/c", "property": "effective masses", "method": {"name": "r²SCAN+rVV10 without spin–orbit coupling or phonons, as the bare bands' conductivity masses, averaged over each edge's carriers at 300 K", "program": "The DFT code and BoltzTraP2 26.3.1", "known_error": "In our tests against HSE06 with spin–orbit coupling, r²SCAN's mean masses were 8% off for the electrons of 12 semiconductors and 13% off for the holes of nine, which were mostly too light."}, "notes": ["A carrier's mass is the harmonic mean over directions.", "The distance to the next band is the least at one k-point, among the states within 0.1 eV of the edge.", "A density-of-states mass gives the effective density of states at 300 K, and can lie under the conductivity mass where a band isn't parabolic.", "Spin–orbit coupling on its heavy atoms can change the masses markedly.", "The remaining notes are on the crystal's structure and ground state.", "With spin–orbit coupling a gap in r²SCAN+rVV10 is usually too narrow, so it needn't be nearer the real one than the gap without."], "caution": "The crystal's structure or ground state is in some doubt; see the notes after the results.", "structure": {"cell": {"a": 10.554, "b": 7.927, "c": 7.704, "beta": 104.45}, "sites": [["K", "4e", 0.0305, 0.2384, 0.0128], ["K", "4e", 0.3139, 0.6528, 0.0063], ["Pb", "4e", 0.3572, 0.1565, 0.9392], ["S", "4e", 0.1468, 0.5343, 0.2838], ["S", "4e", 0.4631, 0.5406, 0.7188]], "relaxed_in": "r²SCAN+rVV10", "starting_structure": "a calculated one from the Open Quantum Materials Database"}, "values": {"electron_mass_mₑ": 0.76, "electron_masses_by_direction_mₑ": {"along c": 0.43, "along b": 0.82, "normal to the bc plane": 2.4}, "electron_density_of_states_mass_mₑ": 0.88, "effective_density_of_conduction_states_at_300_K_per_cm3": 2.1e+19, "conduction_bottom_at": "Γ", "distance_to_the_next_conduction_band_eV": 0.32, "hole_mass_mₑ": 2.4, "hole_masses_by_direction_mₑ": {"along b": 1.8, "at 2° from c": 1.9, "at 2° from the normal to the bc plane": 6.9}, "hole_density_of_states_mass_mₑ": 2.1, "effective_density_of_valence_states_at_300_K_per_cm3": 7.9e+19, "valence_top_at": "Γ", "distance_to_the_next_valence_band_eV": 0.36}, "ground_state": {"method": "r²SCAN+rVV10", "program": "dft", "energy_above_hull_meV_per_atom": 18, "magnetic_order": "none"}, "notes_on_the_results": {"notes": ["The remaining notes are on the crystal's structure and ground state.", "Spin–orbit coupling narrows the gap in r²SCAN+rVV10 little, if at all. In our tests on such compounds of Pb, Bi or Po, that gap was typically 20 to 30% narrower than HSE06's, which may itself be too wide."]}, "run_times": {"this_property": ["r²SCAN+rVV10 single point with band energies, 5 runs (20 atoms, 18 k-points): from 15 s (bands at 32 k-points) to 42 s (bands at 320 k-points) on 16 vCPUs, summing to 2.6 min.", "BoltzTraP2, band interpolation and Boltzmann transport (20 atoms, 4 bands, 479 irreducible k-points): 3 s on 4 vCPUs (AMD EPYC).", "Together these used 41 vCPU-minutes."]}}